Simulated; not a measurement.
{"formula": "Li2B6O9F2", "space_group": "Cc", "property": "piezoelectric response", "method": {"name": "r²SCAN, from the Berry phases and stresses of strained cells, the Born charges and the vibrations at Γ, at 0 K", "program": "dft", "known_error": "In our tests of r²SCAN on three crystals like wurtzite, d₃₃ was 2 to 20% from the measured one, and a soft crystal's coefficients, or those whose electrons' and atoms' parts largely cancel, can be much further off."}, "notes": ["The coefficients are the independent ones of one domain, in Voigt's notation, with x along a and y in the plane of a and b. e is for a held strain, and d for a free crystal. Both change sign in the inverted crystal.", "The remaining notes are on the crystal's structure and ground state.", "The gap in r²SCAN is typically 20 to 30% too narrow, by our tests."], "caution": "Some of these results are doubtful; see the notes after them.", "structure": {"cell": {"a": 4.817, "b": 16.19, "c": 10.027, "beta": 91.91}, "sites": [["Li", "4a", 0, 0.036, 0], ["Li", "4a", 0.0807, 0.2545, 0.17], ["B", "4a", -0.007, 0.0951, 0.707], ["B", "4a", 0.039, 0.3683, 0.6027], ["B", "4a", 0.2295, 0.2573, 0.4608], ["B", "4a", 0.245, 0.4663, 0.765], ["B", "4a", 0.3429, 0.1634, 0.8754], ["B", "4a", 0.4835, 0.148, 0.3419], ["O", "4a", 0.0235, 0.269, 0.3651], ["O", "4a", 0.1549, 0.4178, 0.868], ["O", "4a", 0.1813, 0.153, 0.7664], ["O", "4a", 0.192, 0.4442, 0.6355], ["O", "4a", 0.2514, 0.3057, 0.5701], ["O", "4a", 0.342, 0.1174, 0.9892], ["O", "4a", 0.3822, 0.1636, 0.2157], ["O", "4a", 0.3951, 0.4656, 0.3027], ["O", "4a", 0.4248, 0.1974, 0.4483], ["F", "4a", 0.1241, 0.054, 0.6004], ["F", "4a", 0.2654, 0.3597, 0.1516]], "relaxed_in": "r²SCAN", "starting_structure": "a calculated one from the Materials Project"}, "values": {"largest_longitudinal_e_C_per_m2": 0.36, "largest_longitudinal_d_pC_per_N": null, "largest_shear_d_pC_per_N": null, "size_of_hydrostatic_d_pC_per_N": null, "largest_longitudinal_g_mV_m_per_N": null, "largest_thickness_coupling_k2_percent": 3.5, "largest_shear_thickness_coupling_k2_percent": 4.3, "largest_clamped_film_e31f_C_per_m2": 0.34, "largest_harvesting_figure_GPa": null, "e_C_per_m2": {"e11": 0.05, "e12": 0.3, "e13": -0.17, "e15": -0.15, "e24": -0.03, "e26": 0.26, "e31": -0.08, "e32": -0.17, "e33": 0.03, "e35": 0.03}, "d_pC_per_N": null, "elastic_constants_GPa": {"C11": 68.4, "C12": 55.2, "C13": 26.0, "C22": 78.9, "C23": 20.3, "C33": 80.8, "C44": 18.1, "C55": 19.5, "C66": 36.3, "C15": 12.0, "C25": 13.3, "C35": 23.0, "C46": -0.5}}, "ground_state": {"method": "r²SCAN", "program": "dft", "energy_above_hull_meV_per_atom": 0, "magnetic_order": "none"}, "notes_on_the_results": {"notes": ["The longitudinal e is largest in size along (x, y, z) = (−0.59, 0.78, 0.22), at −0.36 C/m². Of that, +0.14 comes from the electrons with the atoms held, and −0.50 from the atoms' shifts.", "A plate's most nearly longitudinal thickness vibration has a coupling k² of up to 3.5%, with the plate's normal along (x, y, z) = (−0.54, 0.71, 0.46). Along it, the static permittivity with the cell held is 4.8, and the stiffness against stretching is 72 GPa. A shear thickness vibration's k² is up to 4.3%, with the normal along b. Its motion is along (x, y, z) = (1.00, 0.00, −0.03), with an e of 0.26 C/m² in size and a stiffness at zero field of 36.3 GPa. The static permittivity along that normal is 4.8.", "In a film that its substrate holds in the plane, the transverse coefficient e₃₁,f, which is the charge on its faces for a stretch in the plane, is up to 0.34 C/m² in size, with the film's normal along (x, y, z) = (−0.67, −0.67, 0.34). With that normal, e₃₁,f is +0.34 C/m² for a stretch along (x, y, z) = (0.59, −0.20, 0.78), against +0.03 for one across that. Of the +0.34, −0.10 comes from the electrons with the atoms held, and +0.44 from the atoms' shifts. Its square over the permittivity is too unsure to count as a result, since a small error in the forces would change that by more than a quarter.", "The strain coefficients d are too unsure to count one by one, since together they would change by more than a quarter with C₁₁, C₂₂, … C₆₆ each 1 GPa stiffer and the vibrations stiffer by their likely error. Most of that change comes from the vibrations, the lowest of which is at 59 cm⁻¹. So stiffened, the largest longitudinal d would be 4.7 pC/N, a plate's largest voltage coefficient g would be 108 mV m/N and the largest shear coefficient would be 10.6 pC/N. The hydrostatic coefficient is too unsure to count as a result, since a small error in the forces would change it by more than a quarter.", "Those oversensitive figures came out as follows: e₃₁,f²/ε 2.6 GPa, the largest longitudinal d 6.6 pC/N, a plate's largest g 147.4 mV m/N, the largest shear coefficient 15.8 pC/N and the hydrostatic coefficient 5.2 pC/N."]}, "run_times": {"this_property": ["r²SCAN DFPT Γ-point phonons, permittivity and Born charges with their ground state (38 atoms, 30 k-points, further k-points of its own for the field's response): 99 s on 16 vCPUs (AMD EPYC).", "r²SCAN single point with Berry-phase polarisation, 9 runs (38 atoms, 75 k-points): 6 to 33 s each on 16 vCPUs, summing to 2.8 min.", "Together these used 71 vCPU-minutes."]}}